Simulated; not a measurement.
{"formula": "AlSb", "space_group": "F-43m", "property": "point defect", "of": {"defect": "O on Sb's site"}, "method": {"name": "DD-RSH-CAM supercell at one k-point, with the atoms relaxed from where r²SCAN+rVV10 left them after a search in PBEsol, and corrected for its size, with r²SCAN+rVV10's changes of energy in a larger supercell of 128 atoms", "program": "Our DFT code for the hybrid's energies, with VASP 6.6.1 for the search and the defect's orbitals, our DFT code for the band gap and the permittivities, and pydefect 0.10.1 for the correction", "known_error": "Seventeen donors' levels were 0.19 eV from measured ones on average, but the six deeper than 0.1 eV were 0.4 off and the worst 1.7; those tests had no larger supercell and no relaxation in the hybrid. Those checks against measurement, and any on this hybrid's levels in the notes, took its energies from VASP, and weren't repeated with our DFT code's, which are used here."}, "notes": ["Charges from +1 to −3 were calculated, in a supercell of 54 atoms whose images lie 13.1 Å apart. There, at one mean-value k-point, away from Γ, VASP relaxed 16 defect structures with PBEsol, and then, with r²SCAN+rVV10, the best at each charge that the defect held. A relaxation stops, often at its first step in the second functional, once it is predicted to gain under 4 meV more in the first or 8 meV in the second, and that gain is counted. One that runs out of steps may have up to 50 meV left. The size correction (after Kumagai and Oba) uses a static permittivity of 11.4.", "Only the nearest neighbours are listed, so longer bonds may be left out.", "The remaining notes are on the crystal's structure and ground state.", "The gap in r²SCAN+rVV10 is typically 20 to 30% too narrow, by our tests.", "With spin–orbit coupling a gap in r²SCAN+rVV10 is usually too narrow, so it needn't be nearer the real one than the gap without."], "caution": "Some of these results are doubtful; see the notes after them.", "values": {"host_band_gap_eV": 1.8, "stable_charges": [1, -1], "further_charges_may_be_stable": true, "transition_levels": [{"charges": "+1/-1", "above_valence_band_eV": 0.73, "below_conduction_band_eV": 1.08}]}, "structure": {"cell": {"a": 6.158}, "sites": [["Al", "4a", 0, 0, 0], ["Sb", "4c", 0.25, 0.25, 0.25]], "relaxed_in": "r²SCAN+rVV10", "starting_structure": "a measured one from the Crystallography Open Database"}, "ground_state": {"method": "r²SCAN+rVV10", "program": "our DFT code", "energy_above_hull_meV_per_atom": 0, "magnetic_order": "none"}, "notes_on_the_results": {"notes": ["VASP then relaxed the perfect cell and five of the defect's structures in DD-RSH-CAM, on the same lattice but without dispersion forces. The perfect cell's atoms hardly moved. The valence-band top is the perfect cell's highest level, moved by r²SCAN's step from its k-point to the true top, and the gap of 1.8 eV is DD-RSH-CAM's by our DFT code. These values leave out spin–orbit coupling, which narrows the ground state's gap by 0.21 eV. DD-RSH-CAM's share of exact exchange falls from 100% at short range to 10% at long range, which is the inverse of the crystal's electronic permittivity, and is half way between at 0.4 Å. Our DFT code then relaxed each of VASP's DD-RSH-CAM supercells further, with its own PAW files, starting from VASP's spins, and sought no other spin. The hybrid's structures, energies and forces, the potentials for its size corrections and the perfect cell's moves, gain and levels are all our DFT code's. VASP's runs give only the shapes and heights of the defect's orbitals, which decide whether a state counts, and the atoms' shares of the spin.", "A charge of −2 isn't counted, since in r²SCAN the last carrier at −2 lies on the host, and is repelled by the defect.", "With r²SCAN+rVV10, VASP also relaxed the states that are stable or nearly so in a larger supercell, of 128 atoms whose images lie 17.4 Å apart, and corrected them likewise. That changed their energies by −0.19 eV at +1, −0.17 eV at 0, −0.25 eV at −1, −0.03 eV at −2 and +0.21 eV at −3. DD-RSH-CAM wasn't run in that cell, and its energies at those charges are given the same changes. A still larger cell might move a level by up to as much again, either way.", "As the Fermi level rises through the gap, the defect's charge seems to go from +1 to −1, then −2. (+1/−1) lies 0.73 eV above the valence-band top and 1.08 eV below the conduction-band bottom. It takes more than one electron at once, but there the charge 0 lies 0.05 eV higher, so near that a negative U isn't shown. (−1/−2) isn't settled, and came out 1.77 eV above the valence-band top and 0.03 eV below the conduction-band bottom.", "Counting from the valence-band top, the study from r²SCAN+rVV10's energies, in HSE06's gap of 1.8 eV, has (+1/−1) at 0.63 eV; (−1/−2) at 1.71 eV. That puts (+1/−1) 1.13 eV and (−1/−2) 0.05 eV below HSE06's conduction-band bottom. Not all of that study's levels are settled.", "At a charge of +1, it has 3 Al at 1.92 Å, where Sb had 4 Al at 2.67 Å, and lies 0.7 Å off the site, and 4 Al atoms have moved 0.6 to 0.8 Å off their sites. At a charge of −1, it has 3 Al at 1.85 to 1.94 Å, where Sb had 4 Al at 2.67 Å, and lies 0.9 Å off the site, and one Al atom has moved 1.3 Å towards the defect's site. At a charge of −2, with one unpaired electron and 34% of the atoms' spin on two Al, it has 3 Al at 1.82 to 1.92 Å, where Sb had 4 Al at 2.67 Å, and lies 0.9 Å off the site, and one Al atom has moved 1.4 Å towards the defect's site.", "The following capture's numbers are only for information, and aren't settled, since one of its two states isn't counted as stable. At a charge of +1 the defect can capture an electron from the conduction-band bottom, which frees 1.03 eV. The atoms then move, and give 0.24 eV to phonons, so the emission peaks at 0.79 eV. By the forces that set off that motion, the phonons' mean energy is 25 meV, and so the Huang–Rhys factor is 9.6. That makes the band 0.18 eV wide at half its height in the cold, and 0.27 eV at 300 K. The two states' parabolas cross 0.65 eV up, which is the classical barrier to capture without light. Any error in DD-RSH-CAM's gap passes into these energies. This capture is at the level (+1/0), 0.78 eV above the valence-band top and 1.03 eV below the conduction-band bottom. That isn't among the levels above, since the state at a charge of 0 misses being stable by 0.05 eV where it comes nearest. In that state, with one unpaired electron and 30% of the atoms' spin on one Al, it has 3 Al at 1.90 Å, where Sb had 4 Al at 2.67 Å, and lies 0.7 Å off the site. Stiff modes rule the phonons' mean energy, so the Huang–Rhys factor is a lower bound. This hybrid's light wasn't checked against measurement.", "That near the conduction-band bottom, and at so high a charge, (−1/−2) may not lie in the gap at all, given the error of the correction for the cell's size."]}, "run_times": {"this_property": ["Our DFT code, r²SCAN DFPT permittivity and Born charges with their ground state (2 atoms, 6×6×6 k-mesh, 11×11×11 k-mesh for the density and further k-points of its own for the field's response): 15 s on 4 vCPUs (AMD EPYC).", "Our DFT code, RPA@r²SCAN dielectric matrix at one q-point with its ground state (2 atoms, 2×2×2 k-mesh, 524 empty bands, 150 eV screening cutoff): 3 s on 4 vCPUs (AMD EPYC).", "Our DFT code, DD-RSH-CAM single point (2 atoms, 6×6×6 k-mesh): 6 s on 16 vCPUs (AMD EPYC).", "Our DFT code, DD-RSH-CAM's screened stand-in single point with band energies (2 atoms, 6×6×6 k-mesh, bands at 3 k-points): 12 s on 16 vCPUs (AMD EPYC).", "Our DFT code, r²SCAN single point, 2 runs (2 atoms): 2 s (6×6×6 k-mesh) and 2 s (9×9×9 k-mesh) on 4 vCPUs (AMD EPYC).", "Our DFT code, r²SCAN single point with band energies, 3 runs (2 atoms): from 2 s (6×6×6 k-mesh, bands at 46 k-points) to 3 s (6×6×6 k-mesh, bands at 19 k-points) on 4 vCPUs (AMD EPYC), summing to 7 s.", "Our DFT code, HSE06 single point with band energies (2 atoms, 6×6×6 k-mesh, bands at 3 k-points): 6 s on 16 vCPUs (AMD EPYC).", "Our DFT code, r²SCAN DFPT Γ-point phonons, permittivity and Born charges with their ground state (2 atoms, 6×6×6 k-mesh, 11×11×11 k-mesh for the density and further k-points of its own for the field's response): 11 s on 4 vCPUs (AMD EPYC).", "pydefect, finite-size charge corrections, 30 runs: 1 to 3 s each on 4 vCPUs, summing to 71 s.", "Our DFT code, DD-RSH-CAM single point of a supercell, 2 runs (54 atoms, 1 k-point): 6.8 min (spin-polarised) and 15 min on 4 vCPUs (Intel Xeon).", "Our DFT code, DD-RSH-CAM further relaxation of a supercell's atoms, 6 runs (54 atoms, 1 k-point): from 4.3 min (1 step) to 2.2 h (spin-polarised, 5 steps) on 4 vCPUs (Intel Xeon), summing to 4.8 h.", "Its runs, timed or not, include those on the perfect crystal, and the semilocal search for the defect's structures."]}}